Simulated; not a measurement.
{"formula": "Sr2RhPdGa4", "space_group": "Amm2", "property": "plasma frequency and Fermi velocity", "method": {"name": "r²SCAN", "program": "The DFT code and BoltzTraP2 26.3.1", "known_error": "In our tests on 28 metals, its plasma frequencies missed the measured ones by 13% in the median and were mostly too high, most of all in the magnets Fe and FeSn, at 1.7 and 2.6 times the measured."}, "notes": ["BoltzTraP2 interpolated the bands from 1446 irreducible k-points. The sums over the Fermi surface are at 300 K, without spin–orbit coupling. The plasma frequency is Drude's, unscreened. All electrons are taken to have one mean free path λ, which isn't calculated. Correlations that make electrons heavier are left out."], "structure": {"cell": {"a": 7.337, "b": 4.198, "c": 11.173}, "sites": [["Sr", "2a", 0, 0, 0], ["Sr", "2b", 0.5, 0, 0.1048], ["Rh", "2a", 0, 0, 0.2693], ["Pd", "2b", 0.5, 0, 0.8327], ["Ga", "4c", 0.1872, 0, 0.7256], ["Ga", "4c", 0.3039, 0, 0.3793]], "relaxed_in": "r²SCAN", "starting_structure": "a calculated one from the Open Quantum Materials Database"}, "values": {"plasma_frequency_eV": 4.29, "rms_fermi_velocity_1e5_m_per_s": 5.82, "resistivity_times_mean_free_path_1e-16_ohm_m2": 16.4, "lowest_plasma_frequency_eV": 3.38, "highest_plasma_frequency_eV": 4.84, "resistivity_times_mean_free_path_along_best_axis_1e-16_ohm_m2": 13.5, "resistivity_times_mean_free_path_along_worst_axis_1e-16_ohm_m2": 23.0}, "ground_state": {"method": "r²SCAN", "program": "dft", "energy_above_hull_meV_per_atom": 50, "magnetic_order": "none"}, "notes_on_the_results": {"notes": ["The plasma frequency is 4.84 eV along b, 4.50 along a and 3.38 along c, with a root mean square of 4.29. On their own k-mesh, these sums have 0.45 states per eV and atom at the Fermi level.", "The resistivity times λ is 13.5 × 10⁻¹⁶ Ω m² along b, 15.4 along a and 23.0 along c, with a harmonic mean of 16.4."]}, "run_times": {"this_property": ["r²SCAN single point with band energies (8 atoms, 300 k-points, bands at 102 k-points): 35 s on 4 vCPUs (AMD EPYC).", "r²SCAN single point with band energies, 6 runs (8 atoms, 300 k-points): from 19 s (bands at 228 k-points) to 50 s (bands at 1,446 k-points) on 16 vCPUs (AMD EPYC), summing to 2.8 min.", "BoltzTraP2, band interpolation and Boltzmann transport, 4 runs (8 atoms, 6 bands): from 6 s (102 irreducible k-points) to 13 s (1,446 irreducible k-points) on 4 vCPUs (Intel Xeon), summing to 32 s.", "Together these used 49 vCPU-minutes."]}}